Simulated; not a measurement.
{"formula": "NaGd2F7", "space_group": "R-3m", "property": "magnetic ground state among collinear orders", "method": {"name": "r²SCAN", "program": "dft", "known_error": "On compounds whose moments are Gd's in our tests, it told rightly whether a magnet has a net moment or is an antiferromagnet in 74 of 88, and gave a net moment to 14 of the 68 antiferromagnets. Its competing phases and elements may have used any of our builds. Put on one zero, their energies agreed within 0.13 meV per atom in nine of ten, but about one magnetic run in fifty ended in another state."}, "notes": ["The moments are spins alone, and a site's is that within a sphere whose radius is about 0.4 of its atom's shortest bond.", "The gap of a halide in r²SCAN is typically 25 to 35% too narrow, by our tests."], "caution": "Some of these results are doubtful; see the notes after them.", "structure": {"cell": {"a": 3.993, "c": 31.982}, "sites": [["Na", "3a", 0, 0, 0], ["Gd", "6c", 0, 0, 0.4301], ["F", "3b", 0, 0, 0.5], ["F", "6c", 0, 0, 0.0794], ["F", "6c", 0, 0, 0.2217], ["F", "6c", 0, 0, 0.3624]], "relaxed_in": "r²SCAN", "starting_structure": "a calculated one, made by putting other elements into a structure from the Materials Project or the Crystallography Open Database and relaxing it with the learned potential PET-OMat"}, "values": {"magnetic_order": "antiferromagnetic", "kind_of_order_is_decided_in_this_method": false, "net_moment_μB_per_formula_unit": 0.0, "site_moments_μB": {"Gd": [6.82, -6.82]}, "list_of_orders": [{"order": "the ground state's order (spins opposed in none of the Gd–Gd pairs at 3.99 Å, all at 4.47 Å and all at 6.61 Å)", "energy_meV_per_magnetic_atom": -0.1}, {"order": "spins opposed in none of the Gd–Gd pairs at 3.99 Å, all at 4.47 Å and none at 6.61 Å", "energy_meV_per_magnetic_atom": -0.1}, {"order": "parallel spins", "energy_meV_per_magnetic_atom": 0}, {"order": "spins opposed in none of the Gd–Gd pairs at 3.99 Å, none at 4.47 Å and all at 6.61 Å", "energy_meV_per_magnetic_atom": 0.0}]}, "ground_state": {"method": "r²SCAN", "program": "dft", "energy_above_hull_meV_per_atom": 78}, "notes_on_the_results": {"notes": ["By their coarse meshes of k-points, the list's energies can be several meV off.", "The lowest orders that were compared lie within 1 meV per magnetic atom of each other, so in this method the crystal would order only below about 10 K, if at all, unless other pairs of spins couple more strongly.", "The magnetic order is undecided, since the lowest states are too close to rank with confidence. One of them has a net moment of 14.0 μB per formula unit, and the values are for another. Spins are parallel out to 3.99 Å, and opposed in all of the Gd–Gd pairs at 4.47 Å and in all at 5.99 Å. The spins form alternating (001) layers, 4.5 to 6.2 Å apart. The pairs that F bridges at over 140° are Gd–F–Gd at 4.47 Å (180°), all opposed.", "This is the lowest state found from eight collinear starts. The list's distances and energies, per Gd, are from rougher runs with fewer k-points, on the structure relaxed from parallel spins. With the full k-points, and relaxed only where that promised a gain, this state lies 0.1 meV per Gd below parallel spins. Relaxing this order promised next to no gain, so its structure is the one to which the parallel start relaxed. The gap depends on the order: in r²SCAN and on the same k-points, another state, with a net moment of 14.0 μB per formula unit, has a gap that is 0.15 eV narrower. The list leaves out further states, from +0.2 up."]}}